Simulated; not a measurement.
{"formula": "Y6Pt13Ga4", "space_group": "Im-3m", "property": "relaxed structure and formation energy", "method": {"name": "r²SCAN", "program": "our DFT code", "known_error": "On alloys and other crystals with few anions or none in our tests, it missed measured formation enthalpies by 0.05 eV per atom and volumes by 1.5% on average. Its competing phases and elements may have used one too. Put on one zero, their energies agreed within 0.13 meV per atom in nine of ten, but about one magnetic run in fifty ended in another state."}, "notes": ["A learned potential took the relaxation's first steps, and DFT finished it. No distortion of lower symmetry was looked for, except any that an order of spins or orbitals brings, so the crystal may be unstable against one.", "The values with spin–orbit coupling rest on a further run, with no atom moved. All the others leave it out. In our tests on six compounds, our DFT code and VASP differed by 0.01 eV per atom on average in the coupling's effect on the formation energy.", "The hull is built from a list of measured and predicted phases of these elements, in the same method. Most of those were relaxed by a learned potential and then loosely by DFT, which in a few left the potential's cell as it was.", "In our tests the cohesive energies of 22 transition metals missed by 0.4 eV per atom on average, and a compound carries its elements' errors in proportion.", "The states at the Fermi level are averaged over about 0.1 eV.", "A label such as Pt1 counts that element's sites, in the structure's order.", "The formation energy is relative to hcp Y (ferromagnetic in r²SCAN, unlike the real metal; the moments lower it by about 40 meV per atom), fcc Pt and α-Ga.", "Our list of phases has no other structure of this formula, so none was compared."], "values": {"formation_energy_eV_per_atom": -1.173, "energy_above_hull_meV_per_atom": 0, "cohesive_energy_eV_per_atom": 5.95, "band_gap_eV": 0.0, "states_at_fermi_level_per_eV_per_atom": 0.27, "unenhanced_sommerfeld_coefficient_mJ_per_K2_per_mol_of_atoms": 0.64, "density_g_per_cm3": 12.98, "volume_Å3_per_atom": 18.63, "magnetic_order": "none", "formation_energy_with_spin_orbit_eV_per_atom": -1.145, "band_gap_with_spin_orbit_eV": 0.0, "states_at_fermi_level_with_spin_orbit_per_eV_per_atom": 0.27, "dimensions_of_bonding": 3, "is_polar": false, "nearest_neighbours_Å": {"Pt–Ga": 2.56, "Y–Pt": 2.86}, "neighbours": {"Y": "9 Pt (1 at 2.86, 4 at 3.05 and 4 at 3.06 Å)", "Pt1": "6 Y at 2.86 Å [octahedron]", "Pt2": "2 Ga at 2.56 Å, 4 Pt at 2.75 Å and 4 Y (2 at 3.05 and 2 at 3.06 Å)", "Ga": "6 Pt at 2.56 Å"}, "shortest_distances_of_other_pairs_Å": {"Y–Ga": 3.39, "Y–Y": 3.78}, "lowest_mixture_of_other_formulas": [{"formula": "YPt2", "space_group": "Cmcm", "share_of_atoms": 0.391, "formation_energy_eV_per_atom": -1.216, "structure_is_from": "our own calculations"}, {"formula": "YPt2Ga", "space_group": "Pnma", "share_of_atoms": 0.348, "formation_energy_eV_per_atom": -1.138, "structure_is_by_analogy": true}, {"formula": "YPt3Ga2", "space_group": "P6_3/mmc", "share_of_atoms": 0.261, "formation_energy_eV_per_atom": -1.028, "structure_is_from": "Alexandria"}], "energy_above_that_mixture_meV_per_atom": -33}, "measured": ["Measured at an unlisted temperature: a = 9.446 Å (Salamakha et al., Dalton Transactions, 2023; COD 7712750). The relaxed volume is 1.7% larger. In the measured cell, the relaxed fractional coordinates put every atom within 0.04 Å of its measured place.", "Measured: volume 18.33 Å³/atom (293 K, diffraction)."], "structure": {"cell": {"a": 9.498}, "sites": [["Y", "12e", 0.3009, 0, 0], ["Pt", "2a", 0, 0, 0], ["Pt", "24h", 0, 0.3218, 0.3218], ["Ga", "8c", 0.25, 0.25, 0.25]], "relaxed_in": "r²SCAN", "before_relaxation": {"source": "a measured one from the Crystallography Open Database", "space_group": "Im-3m", "cell": {"a": 9.446}, "sites": [["Y", "12e", 0.3004, 0, 0], ["Pt", "2a", 0, 0, 0], ["Pt", "24h", 0, 0.3243, 0.3243], ["Ga", "8c", 0.25, 0.25, 0.25]]}}, "notes_on_the_results": {"notes": ["The YPt₂ in the mixture lies 45 meV per atom below a measured form, which is in space group Fd-3m (COD 2310882).", "The relaxed crystal is itself among the listed phases, and the Materials Project or the COD lists a sample in its space group.", "No lower state came from starting with parallel spins."]}, "run_times": {"relaxation_and_ground_state": ["The learned potential PET-MAD, first guess at the structure, which DFT may not use (23 atoms): 11 s on 4 vCPUs (Intel Xeon).", "Our DFT code, r²SCAN single point, 3 runs (23 atoms): from 15 s (5×5×5 k-mesh, light settings) to 22 s (3×3×3 k-mesh, spin-polarised) on 4 vCPUs (AMD EPYC), summing to 57 s.", "Our DFT code, r²SCAN single point, 2 runs (23 atoms, 5×5×5 k-mesh, spin-polarised, light settings): 13 s each on 16 vCPUs (AMD EPYC).", "Our DFT code, r²SCAN relaxation (23 atoms, 5×5×5 k-mesh, 5 steps): 13 s on 16 vCPUs (AMD EPYC).", "Our DFT code, r²SCAN single point with band energies (23 atoms, 5×5×5 k-mesh, bands at 29 k-points): 11 s on 16 vCPUs (AMD EPYC).", "Our DFT code, r²SCAN single point with density of states (23 atoms, 4×4×4 k-mesh, 8×8×8 k-mesh for the density of states): 10 s on 16 vCPUs (AMD EPYC).", "Our DFT code, r²SCAN+SOC single point with density of states (23 atoms, 4×4×4 k-mesh, 8×8×8 k-mesh for the density of states): 36 s on 16 vCPUs (AMD EPYC).", "Together these used 30 vCPU-minutes."]}}